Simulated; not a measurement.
{"material": "amorphous Zr₈₃Hf₁₀Al₇ oxide", "nominal_atomic_percent": {"Al": 2.36, "Hf": 3.37, "O": 66.27, "Zr": 27.99}, "how_its_cells_were_made": "The learned potential PET-MAD-S 1.6 cooled 6 melts of about 99 atoms (starting temperature 3700 to 4300 K) at 82 to 280 K/ps, with its pressure corrected to DFT's, to 45% of their starting temperature, and then to 300 K in a few ps. VASP, in r²SCAN+rVV10 without spin, then relaxed each glass's atoms and volume at 0 K. Springs kept the hot anions from pairing. So fast a quench leaves more disorder than a real glass has, and the composition may really crystallise or unmix.", "cell": "Number 5 of 6. One cell's values scatter about the glass's.", "atoms_in_the_cell": {"Al": 2, "Hf": 4, "O": 67, "Zr": 28}, "structure": {"method": "A learned potential's quench, last relaxed in r²SCAN+rVV10 by our DFT code.", "cubic_cell_side_angstrom": 10.925, "positions_angstrom": {"Al": [[8.3, 3.24, 8.87], [10.15, 0.7, 1.98]], "Hf": [[1.39, 7.22, 9.32], [2.58, 7.54, 5.64], [6.3, 8.3, 10.12], [2.55, 10.39, 3.1]], "O": [[1.36, 2.83, 8.3], [0.78, 5.06, 7.11], [10.36, 6.72, 8.95], [9.8, 2.3, 8.78], [2.11, 10.71, 7.56], [6.97, 3.48, 7.7], [9.13, 4.64, 7.88], [7.98, 7.78, 0.11], [6.41, 5.6, 10.78], [8.87, 2.74, 5.93], [6.74, 8.74, 5.91], [3.04, 1.28, 2.14], [4.55, 4.45, 8.04], [0.01, 1.0, 6.6], [8.11, 2.93, 2.2], [7.37, 7.09, 8.64], [7.58, 6.07, 3.75], [0.34, 4.39, 2.64], [10.42, 2.12, 1.01], [5.35, 7.96, 0.93], [5.89, 9.39, 8.36], [2.0, 0.77, 10.51], [6.01, 4.66, 2.17], [6.03, 5.77, 6.01], [4.1, 3.46, 3.88], [4.86, 7.14, 9.05], [2.29, 5.93, 2.93], [3.59, 2.37, 6.99], [4.05, 8.4, 6.79], [1.41, 3.14, 5.56], [3.04, 5.58, 5.63], [10.06, 4.82, 5.34], [10.2, 9.2, 6.72], [8.58, 10.49, 8.49], [2.37, 3.28, 0.19], [9.92, 1.15, 3.65], [7.27, 1.96, 9.83], [10.48, 0.3, 10.19], [5.88, 0.91, 6.99], [6.81, 3.55, 4.67], [2.69, 9.19, 1.41], [4.38, 0.81, 9.36], [7.19, 8.55, 2.78], [3.55, 0.64, 4.7], [0.71, 6.9, 5.03], [8.75, 5.8, 1.26], [8.32, 0.17, 5.45], [6.67, 10.21, 10.85], [5.05, 6.8, 3.29], [8.55, 6.74, 6.21], [6.6, 0.8, 3.56], [1.26, 6.99, 0.41], [1.28, 10.64, 4.71], [0.36, 9.05, 9.47], [2.91, 8.51, 3.91], [9.65, 8.8, 4.04], [5.5, 1.83, 1.37], [8.38, 4.07, 10.46], [8.57, 0.09, 1.45], [0.06, 4.38, 10.83], [0.61, 10.55, 1.98], [3.64, 5.8, 0.77], [2.84, 8.9, 9.7], [4.67, 10.32, 2.63], [4.97, 3.31, 10.28], [1.46, 7.65, 7.33], [2.49, 5.5, 9.16]], "Zr": [[8.1, 1.96, 4.21], [7.93, 4.67, 6.08], [5.28, 2.43, 8.19], [8.65, 6.15, 9.98], [6.63, 3.48, 0.7], [9.67, 4.03, 1.48], [4.48, 5.37, 9.91], [1.08, 4.98, 4.47], [8.01, 7.85, 4.54], [10.49, 6.65, 6.79], [6.51, 10.24, 2.02], [8.36, 0.4, 10.35], [7.19, 10.44, 6.98], [4.69, 1.63, 3.38], [2.11, 1.19, 6.05], [10.58, 3.22, 6.96], [3.72, 1.77, 0.22], [5.34, 4.97, 4.14], [10.72, 10.49, 8.14], [3.79, 9.94, 8.38], [1.7, 5.13, 1.06], [3.56, 7.45, 2.12], [10.23, 10.4, 4.99], [6.88, 6.62, 1.82], [0.59, 2.39, 10.17], [2.66, 4.24, 7.36], [1.29, 9.91, 0.12], [5.85, 7.37, 7.22]]}}, "density": {"method": "The volume that VASP's r²SCAN+rVV10 gave after the learned potential's quench.", "known_error": "It was 4% from the measured density (root mean square) in 45 oxide glasses and dense films.", "g_per_cm3": 5.6}, "thermal_conductivity": {"method": "Calculated by the harmonic theory of Allen and Feldman, in r²SCAN+rVV10 without spin, by our plane-wave PAW DFT code. That relaxed the cell's atoms again at its volume, to 0.003 eV/Å, and found its force constants by perturbation theory, at 500 eV and Γ. They were interpolated to 4×4×4 wavevectors, with the long-ranged forces of the Born charges. A mode's diffusivity sums its couplings to the others by the heat flux, and we gave that sum's delta function a Gaussian's standard deviation of 1.1 meV, which is four spacings of the lower half of the modes. The modes have Bose–Einstein statistics, and the structure is frozen at every temperature. Anharmonicity, the long free paths of sound waves, any electrons' heat and a film's interfaces are left out.", "known_error": "It usually reads low, and it failed its check on films. For about 55 bulk oxide glasses at room temperature, it gave a median 0.8 of the measured value, and 0.65 to 1.1 for eight in ten. About a quarter of those were measured as diffusivities, which we multiplied by our own heat capacities. For 19 oxide and nitride films the median was 0.8 too, but that range was 0.5 to 1.6, and it predicted the changes between one laboratory's films no better than assuming none. In–Zn and In–Ga–Zn oxides read 0.45 to 0.75, and no oxide of Hf or Zr could be checked. Other temperatures are nearly unchecked, and the cold values can be much lower still, as Si₃N₄'s was at 100 K.", "at_300_k_w_per_m_k": 0.921, "along_x_y_and_z_at_300_k_w_per_m_k": [0.935, 0.91, 0.918], "by_temperature_w_per_m_k": {"100 K": 0.439, "150 K": 0.625, "200 K": 0.759, "250 K": 0.854, "300 K": 0.921, "400 K": 1.0, "500 K": 1.05, "600 K": 1.08}}, "dielectric_response": {"method": "Perturbation theory in r²SCAN+rVV10 by our DFT code, on a shifted 2×2×2 mesh, with the ions' part from the harmonic modes at Γ. One soft mode can dominate that part in a cell.", "known_error": "These weren't themselves checked against measurements. In 356 oxide cells both constants were a median 2% above those of a method in VASP, whose static constant erred by about 25% against measured oxides. That one was 1.6 to 1.8 times too high for five of nine films with much La or Zr, and only 0.4 to 0.6 of the four highest measured constants, those of Nb₂O₅, SrTa₂O₆, LaLuO₃ and a bismuth borate.", "electronic_dielectric_constant": 4.39, "static_dielectric_constant": 19.4, "mean_born_charges_e": {"Al": 2.94, "Hf": 5.05, "O": -2.5, "Zr": 5.06}}, "notes_on_the_results": {"remarks": ["3 of the 6 melts showed Bragg peaks at first, and ended amorphous only when cooled again, faster."]}, "run_times": ["r²SCAN+rVV10 relaxation, perturbation theory with a field and Allen–Feldman sums in our DFT code (101 atoms): 569 s on 16 vCPUs (AMD EPYC)."]}